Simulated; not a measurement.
{"formula": "Ca2SnGeN4", "space_group": "Pmn2_1", "property": "second-order optical susceptibility", "method": {"name": "r²SCAN perturbation theory to third order, for the electrons at low frequency with the ions held", "program": "The DFT code for the response for the crystal's structure, with our own scripts for the figures over directions", "known_error": "In our tests on CdTe, ZnGeP₂, GaAs and ZnO, whose gaps in r²SCAN are under 1.5 eV, the largest entries were 1.2, 1.2, 1.35 and 3.2 times those measured with infrared light (ZnO's by Zu et al., arXiv:2304.14532), and a smaller entry was far rougher."}, "notes": ["The response has local fields but no excitons, and keeps r²SCAN's own gap, which is about 1.3 eV on its k-mesh, though a mesh can miss the band edges.", "d is half of χ⁽²⁾, in Voigt's notation with x, y and z along a, b and c. Symmetry, and Kleinman's at low frequency, gives the entries that aren't listed, and all change sign in the inverted crystal.", "A powder's d is Kurtz and Perry's root mean square over orientations, which ignores phase matching. The largest d is a size, without its sign.", "The values leave out spin–orbit coupling.", "The remaining notes are on the crystal's structure and ground state.", "The gap in r²SCAN is typically 20 to 30% too narrow, by our tests."], "caution": "The crystal's structure or ground state is in some doubt; see the notes after the results.", "values": {"powder_d_pm_per_V": 1.44, "largest_d_with_pump_and_harmonic_polarised_alike_pm_per_V": 2.43, "light_polarised_for_that_d": "at θ = 57° from z and φ = 90° from x", "d_pm_per_V": {"d32": 2.22, "d31": -0.79, "d33": -0.78}, "refractive_indices_for_light_polarised": {"along a": 2.483, "along b": 2.242, "along c": 2.325}, "miller_ratio_pm_per_V": 0.016}, "structure": {"cell": {"a": 6.753, "b": 6.608, "c": 5.441}, "sites": [["Ca", "4b", 0.2484, 0.1703, 0], ["Sn", "2a", 0, 0.3564, 0.4799], ["Ge", "2a", 0, 0.6546, 0.9745], ["N", "2a", 0, 0.3951, 0.1025], ["N", "2a", 0, 0.6341, 0.6358], ["N", "4b", 0.234, 0.8088, 0.053]], "relaxed_in": "r²SCAN", "starting_structure": "a calculated one from the Alexandria database"}, "ground_state": {"method": "r²SCAN", "program": "dft", "energy_above_hull_meV_per_atom": 96, "magnetic_order": "none"}, "notes_on_the_results": {"notes": ["Miller's ratio is the powder's d over the cube of the mean linear susceptibility. The run bounds its own numerical error at 0.01 pm/V in an entry of d, which leaves out the errors of the cutoff and the PAW data.", "The structure was relaxed with older ones.", "The remaining notes are on the crystal's structure and ground state.", "In a separate calculation of its elastic constants at 0 K, a strain lowered the structure's energy, so it came out mechanically unstable. These values are for it undistorted."]}, "run_times": {"this_property": ["r²SCAN DFPT Raman tensors and χ⁽²⁾ with their ground state (16 atoms, 80 k-points, further k-points of its own for the field's response): 7.4 min on 16 vCPUs (Intel Xeon)."]}}